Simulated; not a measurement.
{"formula": "Ag2InAsS4", "space_group": "P1", "property": "band gap under pressure", "method": {"name": "r²SCAN, from cells of slightly less and more volume with the shape and atoms relaxed, at 0 K", "program": "dft", "known_error": "In our tests of r²SCAN on nine mostly stiff crystals without moments, the gap's dE/d ln V was on average 1.0 eV from the measured one and its dE/dP 7 meV per GPa, though a soft crystal's error per GPa can be many times that."}, "notes": ["The remaining notes are on the crystal's structure and ground state.", "r²SCAN puts Cu's and Ag's filled d levels too high, so such a compound's gap is typically 0.6 to 1.1 eV too narrow, and can close."], "caution": "The crystal's structure or ground state is in some doubt; see the notes after the results.", "structure": {"cell": {"a": 4.104, "b": 6.75, "c": 6.445, "alpha": 82.16, "beta": 72.65, "gamma": 92.71}, "sites": [["Ag", "1a", 0, 0, 0], ["Ag", "1a", 0.2006, 0.7935, 0.5744], ["In", "1a", 0.501, 0.4928, 0.0589], ["As", "1a", 0.7913, 0.2636, 0.5277], ["S", "1a", 0.2399, 0.1362, 0.2927], ["S", "1a", 0.5733, 0.8304, 0.8388], ["S", "1a", 0.8697, 0.5737, 0.3101], ["S", "1a", 1.0244, 0.3683, 0.7815]], "relaxed_in": "r²SCAN", "starting_structure": "a calculated one from the Alexandria database"}, "values": {"gap_slope_with_pressure_meV_per_GPa": -82.1, "gap_slope_with_log_volume_eV": 3.02, "least_direct_gap_slope_with_log_volume_eV": 2.53, "hydrostatic_bulk_modulus_GPa": 36.7}, "ground_state": {"method": "r²SCAN", "program": "dft", "energy_above_hull_meV_per_atom": 67, "band_gap_eV": 0.92, "magnetic_order": "none"}, "notes_on_the_results": {"notes": ["With 2% less and more volume (steps of 0.02 in ln V), and the shape and atoms relaxed, the pressure changes by +0.76 and −0.71 GPa, which is a bulk modulus of 36.7 GPa. Each 1% of volume changes a by 0.51%, b by 0.30% and c by 0.14%, and the angles too.", "The r²SCAN gap changes by −62 meV when squeezed and by +58 meV when stretched, so dE/d ln V is 3.02 eV and dE/dP is −82.1 meV per GPa.", "The least direct gap changes by −52 meV when squeezed and by +49 meV when stretched, so its dE/d ln V is 2.53 eV and its dE/dP is −68.8 meV per GPa.", "The remaining notes are on the crystal's structure and ground state.", "The crystal's relaxation moved far from the starting structure."]}, "run_times": {"this_property": ["r²SCAN relaxation in a fixed cell, 9 runs (8 atoms, 264 k-points): from 16 s to 69 s (both of those: 5 steps) on 16 vCPUs, summing to 5.5 min.", "r²SCAN single point with band energies, 2 runs (8 atoms, 160 k-points, bands at 87 k-points): 6 to 19 s each on 16 vCPUs.", "r²SCAN single point with band energies (8 atoms, 60 k-points, bands at 87 k-points): 31 s on 4 vCPUs (Intel Xeon).", "Together these used 97 vCPU-minutes."]}}